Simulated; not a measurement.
{"formula": "PbYSbI2", "space_group": "P3m1", "property": "band gap", "method": {"name": "HSE06, without phonons or spin–orbit coupling, but for the values that name the coupling", "program": "dft", "known_error": "In our tests on ten halides of Tl or Pb, HSE06 without spin–orbit coupling missed the measured gap by 0.3 eV on average, either way."}, "notes": ["The change that spin–orbit coupling makes to the gap is from HSE06 made self-consistent with it.", "In our tests on five halides of Tl or Pb, HSE06's gap with the coupling was 0.4 to 1.0 eV narrower than the measured one."], "values": {"band_gap_eV": 1.57, "gap_type": "indirect", "valence_top_at": "A", "conduction_bottom_at": "M", "least_direct_gap_eV": 2.38, "least_direct_gap_at": "A", "band_gap_with_spin_orbit_eV": 1.38, "least_direct_gap_with_spin_orbit_eV": 1.66}, "structure": {"cell": {"a": 4.42, "c": 10.829}, "sites": [["Pb", "1a", 0, 0, 0], ["Y", "1b", "1/3", "2/3", 0.3311], ["Sb", "1c", "2/3", "1/3", 0.1788], ["I", "1a", 0, 0, 0.5054], ["I", "1b", "1/3", "2/3", 0.8127]], "relaxed_in": "r²SCAN+rVV10", "starting_structure": "a calculated one from the Open Quantum Materials Database"}, "ground_state": {"method": "r²SCAN+rVV10", "program": "dft", "energy_above_hull_meV_per_atom": 72, "band_gap_eV": 1.29, "band_gap_with_spin_orbit_eV": 1.12, "magnetic_order": "none"}, "run_times": {"this_property": ["HSE06 single point (5 atoms, 72 k-points): 25 s on 16 vCPUs (Intel Xeon).", "HSE06 single point with band energies (5 atoms, 36 k-points, bands at 3 k-points): 17 s on 16 vCPUs (Intel Xeon).", "HSE06+SOC single point with band energies (5 atoms, 36 k-points, bands at 3 k-points): 3.8 min on 16 vCPUs (Intel Xeon).", "Together these used 73 vCPU-minutes."]}}